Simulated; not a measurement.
{"formula": "Ga2AlCrS6", "space_group": "C2/c", "property": "refractive index and optical absorption", "method": {"name": "r²SCAN by independent particles, moved to HSE06's gap, without excitons, local fields, phonons or spin–orbit coupling", "program": "dft", "known_error": "We have no test on magnets, and in our tests on 54 other crystals with direct gaps over 1.2 eV, it missed the refractive index measured below the gap by 3% on average."}, "notes": ["In a magnet one shift for all transitions is crude, and those within an ion's own shell, which colour many such crystals, are missing.", "HSE06 can open a false gap in a magnetic chalcogenide, pnictide or intermetallic compound of V, Cr, Fe, Co or Ni that is really a metal, or make a real gap far too wide: in one of our tests three times the measured one.", "The onsets share the error of HSE06's gap. In our tests on 44 magnetic insulators of 3d metals, HSE06 missed the measured gap, mostly an edge of absorption, by 0.7 eV on average, and was usually too wide.", "The remaining notes are on the crystal's structure and ground state.", "r²SCAN can choose the wrong magnetic order, or give one to a crystal that really has none."], "caution": "The crystal's structure or ground state is in some doubt; see the notes after the results.", "structure": {"cell": {"a": 11.611, "b": 10.672, "c": 6.2, "beta": 100.48}, "sites": [["Ga", "8f", 0.1836, 0.0939, 0.3001], ["Al", "4e", 0, 0.7604, 0.25], ["Cr", "4e", 0, 0.4113, 0.25], ["S", "8f", 0.1099, 0.413, 0.6221], ["S", "8f", 0.1199, 0.2649, 0.1018], ["S", "8f", 0.1282, 0.0893, 0.63]], "relaxed_in": "r²SCAN", "starting_structure": "a calculated one from the Alexandria database"}, "values": {"refractive_index_at_long_wavelengths": 2.6, "electronic_permittivity": 6.75, "refractive_index_at_589_nm": 2.8, "refractive_index_at_589_nm_by_polarisation": {"along a": 2.76, "perpendicular to the ab plane": 2.81, "along b": 2.83}, "birefringence_at_long_wavelengths": 0.064, "birefringence_at_589_nm": 0.069, "abbe_number": null, "onset_of_direct_absorption_at_1_per_μm_eV": 2.55, "onset_above_band_gap_eV": 0.26, "onset_of_direct_absorption_at_10_per_μm_eV": 3.09, "direct_absorption_at_589_nm_per_μm": 0, "efficiency_of_an_ideal_solar_cell_0.5_μm_thick_by_direct_absorption_percent": 11.3}, "ground_state": {"method": "r²SCAN", "program": "dft", "energy_above_hull_meV_per_atom": 40, "magnetic_order": "antiferromagnetic"}, "notes_on_the_results": {"notes": ["Every transition is moved up by 0.75 eV, which makes the least direct gap 2.36 eV, as in HSE06. The band gap in HSE06 is 2.29 eV, and without phonons nothing is absorbed between the two.", "The transition across r²SCAN's least direct gap is weak: its Kane energy 2|p|²/m is 0.02 eV, as a mean over polarisations. That is summed over the 2 transitions within about 0.03 eV of the lowest. The first transition at that point whose mean Kane energy is 1 eV or more lies 0.84 eV higher.", "Some polarisation reaches 1 per μm at 2.51 eV, and at 2.61 eV all of them do, a spread of 0.09 eV. The first polarisation lies at 29° from a and the last at 16° from c, 87° apart.", "Up to 9 eV, the mean ε₂, smoothed, has a peak of 8.4 at 7.5 eV.", "The mean index rises by 0.2656 from 656 to 486 nm, for an Abbe number of 6.8, which doesn't count, since the crystal absorbs at or near those wavelengths.", "Sunlight (AM1.5G) offers 9.1 mA/cm² above the band gap of 2.29 eV, of which a film 500 nm thick on a mirror, with no reflection at its front, absorbs 6.2 by direct transitions. With only the radiative loss of a perfect absorber with that gap, a film's efficiency would be 11.3%.", "The remaining notes are on the crystal's structure and ground state.", "Without a U, the gap in r²SCAN of a compound with moments on an open d shell can be several times too narrow."]}, "run_times": {"this_property": ["HSE06 single point with band energies (40 atoms, 12 k-points, bands at 8 k-points, spin-polarised): 1.8 min on 32 vCPUs (AMD EPYC).", "r²SCAN single point with independent-particle optics, 2 runs (40 atoms, 54 k-points, spin-polarised): 63 s (1 k-point for the optics, 82 empty bands) and 59 min (167 empty bands) on 16 vCPUs (AMD EPYC).", "Together these used 17 vCPU-hours."]}}